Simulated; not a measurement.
{"formula": "KGaCr2O8", "space_group": "C2/m", "property": "surface energy and band edges", "of": {"face": "(1 0 0)", "termination": "O, with O at 0.75 Å and Cr at 1.25 Å beneath it as cut"}, "method": {"name": "r²SCAN on a slab, with HSE06 for the band edges that are marked so", "program": "dft", "known_error": "In our tests on ten faces, ionisation energies were on average 0.4 eV off in HSE06 and 0.8 in r²SCAN, and up to 1.1 and 1.7 too low (MgO), and seven faces' affinities 0.3 and 0.4 eV off on average, and up to 0.9 and 1.2; the surface energy is untested."}, "notes": ["The band edges are the crystal's own, and leave out the face's states in the gap.", "The cut isn't flat, but goes round some atoms.", "The cut breaks 4.8 Ga–O (1.96 Å) and 4.8 K–O (2.89 Å) bonds per nm², for the two new faces together.", "The slab is bare and stoichiometric. A learned potential (PET-OMat) chose its cut and starting positions, from which r²SCAN relaxed it, with its middle held. A reconstruction may have been missed.", "The remaining notes are on the crystal's structure and ground state.", "In a chromate or an alkali metal's vanadate, the gap in r²SCAN can be too wide, as four were by 15 to 23% in our tests."], "structure": {"cell": {"a": 8.53, "b": 5.441, "c": 7.676, "beta": 95.2}, "sites": [["K", "2a", 0, 0, 0], ["Ga", "2c", 0, 0, 0.5], ["Cr", "4i", 0.3757, 0, 0.7038], ["O", "4i", 0.2288, 0, 0.552], ["O", "4i", 0.3165, 0, 0.8951], ["O", "8j", 0.0162, 0.2485, 0.3181]], "relaxed_in": "r²SCAN", "starting_structure": "a calculated one from the Materials Cloud three-dimensional crystals database, as copied in the data set Massive Atomic Diversity", "slab": {"atoms": 60, "thickness_A": 21.2, "surface_cell": {"a": 5.44, "b": 7.68, "gamma": 90.0}}}, "values": {"surface_energy_J_per_m2": 0.39, "ionisation_energy_eV": 8.78, "electron_affinity_eV": 6.14, "ionisation_energy_hse06_eV": 9.51, "electron_affinity_hse06_eV": 5.78, "gap_at_face_eV": 2.1, "filled_surface_states_above_valence_top_eV": 0.54, "tensile_surface_stress_averaged_over_directions_N_per_m": 0.5, "outer_atoms_move_out_from_slab_middle_A": {"O": 0.21}}, "ground_state": {"method": "r²SCAN", "program": "dft", "energy_above_hull_meV_per_atom": 0, "magnetic_order": "none"}, "run_times": {"this_property": ["The learned potential PET-OMat, first guess at the structure, which DFT may not use (12 atoms): 8 s on 4 vCPUs (AMD EPYC).", "The learned potential PET-OMat, screening and relaxations of candidate slabs, 3 runs (at most 128 atoms): from 96 s (1 face) to 7.7 min (13 faces) on 16 vCPUs, summing to 11 min.", "r²SCAN relaxation in a fixed cell, 6 runs (cell with vacuum): from 15 s (36 atoms, 9 k-points, 6 steps) to 48 s (72 atoms, 8 k-points, 7 steps) on 16 vCPUs (AMD EPYC), summing to 3.0 min.", "r²SCAN single point, 7 runs (cell with vacuum): from 14 s (48 atoms, 6 k-points) to 25 s (60 atoms, 12 k-points) on 16 vCPUs, summing to 2.5 min.", "r²SCAN single point, 5 runs: from 10 s (12 atoms, 64 k-points) to 34 s (36 atoms, 6 k-points, cell with vacuum) on 4 vCPUs, summing to 98 s.", "r²SCAN single point with band energies, 3 runs (bands at 22 k-points, cell with vacuum): from 36 s (60 atoms, 12 k-points) to 76 s (72 atoms, 8 k-points) on 16 vCPUs, summing to 2.7 min.", "r²SCAN single point with band energies, 2 runs (12 atoms, bands at 1 k-point): 7 s (63 k-points) and 7 s (48 k-points) on 4 vCPUs (Intel Xeon).", "HSE06 single point with band energies (12 atoms, 63 k-points, bands at 6 k-points): 15 s on 16 vCPUs (AMD EPYC).", "HSE06 single point, 3 runs (6 k-points, cell with vacuum): from 36 s (36 atoms) to 1.9 min (48 atoms) on 16 vCPUs, summing to 3.7 min.", "Together these used 6.4 vCPU-hours.", "These runs were for 3 cuts of its faces together."]}}